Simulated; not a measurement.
{"fragment": "Al(CH3)2", "formula": "AlC2H6", "covered_by": "Al*, 23 in the cell, or 15.7 a nm²", "face": "θ-CuAl₂(001)", "about": "Part of a network of reactions for the thermal atomic layer deposition of CuAl2 on itself. The slab was cut from the crystal at rev-vdW-DF2's lattice (a = 6.044, c = 4.870 Å), and is 7.1 Å thick, with its lowest 55% of atoms held and Al outermost. In rev-vdW-DF2 it had the lowest surface energy of 29 endings of 9 low-index faces that aren't polar, each in its smallest cell, at chemical potentials midway between those of the film's equilibria with its two neighbouring solids. In rev-vdW-DF2's tests of this slab with Cl, CO and an adatom, a finer k-mesh than the energies' moved an energy of adsorption by up to 0.07 eV (5.8%), a wider cell (where the site was the same) by 0.02 eV (1.8%), and more held layers by 0.10 eV (8.0%), where the percentages are of those energies' mean size. The film is taken to be this form of the crystal, though it may grow in another, or be amorphous.", "method": "Plane-wave PAW DFT in our DFT code. rev-vdW-DF2 made the structures and vibrations, from starts that learned potentials proposed, and r²SCAN+rVV10, optB88-vdW and RPBE are single points on those structures. optB88-vdW is close kin to rev-vdW-DF2, so their agreement shows little. RPBE has no dispersion, so it binds large fragments too weakly, to the slab and to each other. A star marks what is adsorbed. Energies are electronic, with no zero-point energy unless they say so. PET-MAD ran with D3 dispersion. The slab is Al64Cu24, with its lowest 48 atoms held, in a cell of 1.46 nm² by 27.5 Å, with a dipole correction. Its k-mesh is 3×3 for structures and 3×3 for energies, which are extrapolated from a Gaussian smearing of 0.2 eV. Each energy had a search for lower electronic states. rev-vdW-DF2's also tested for a magnet, and the other methods have spin only where it found one. In a bond or a structure the slab's atoms are marked (s) and the layer's (l), and z is from the slab's highest atom under the layer alone. Atoms count as bonded within 1.22 times the sum of their covalent radii plus 0.1 Å, and hollows of different stacking aren't told apart. Wavenumbers are with the slab held still, so by the reduced mass the stretch of a bond to one of its atoms is too low, by up to about half where that atom is much the lighter. The layer is held still too, so the stretch of a heavy atom's bond to one of its light atoms can be several times too low. The layer serves as the surface. Its atoms stay near their places in the lowest arrangement found in which all touch the slab, and none of the slab's moves by over about 1.8 Å. Each energy is taken against that layer alone. Whatever the equation names is added to the whole layer. Whether such a layer would form, or last at a process's temperature, isn't tested here.", "the_layer_alone_in_rev-vdW-DF2": {"copies_by_their_bonds": {"Al to 4 Al and 1 Cu": 7, "Al to 1 Al": 6, "Al to 2 Al": 5, "Al to 3 Al": 3, "no bond to the slab": 2}, "contacts_of_bonding_length_between_copies": {"Al–Al": 59}}, "known_errors": ["Against 9 binding energies of H, O and small molecules on Ru, Rh and Ir, derived from measurements, the mean absolute error was 0.33 eV (29% of the mean size) in rev-vdW-DF2, 0.49 (43%) in r²SCAN+rVV10, 0.33 (29%) in optB88-vdW and 0.29 (25%) in RPBE. In rev-vdW-DF2, all of them were too strong. RPBE's error is mostly that of NH₃ and two alkanes, which it binds too weakly or not at all. In rev-vdW-DF2, 7 differences between them of over 0.2 eV (0.61 on average) were 25% off, and 100% had the right sign. So rev-vdW-DF2 missed our pass mark (0.2 eV and 25%, with differences under 50% off and 85% right in sign). Trends between faces are barely tested. No measured case had a halogen, a precursor or a large ligand, or was on Mo or a compound.", "In all 26 whole reactions that were checked against tabulated enthalpies (of metal halides, carbonyls and RuO₄), all four methods put the way from the gaseous precursor to the film too far uphill, by a mean 1.6 to 1.9 eV a molecule (47% to 57% of the mean size). Their spread doesn't show this error, and how it's shared among the steps is unknown.", "That check is of clean faces. Among spectators only two values were checked, water's binding among O on Ru and CO's barrier to burning among O on Rh (with 0.44 of a layer, against the measured 0.5), and the mean absolute error was 0.18 eV (20% of the mean size) in rev-vdW-DF2, 0.33 (37%) in r²SCAN+rVV10, 0.18 (21%) in optB88-vdW and 0.27 (30%) in RPBE. These are too few for a pass.", "A lower arrangement may exist. A fragment that is no step's reactant has seldom had such a start.", "Of 161 random states and tops on covered faces, a search twice as long from another seed found one lower by over 0.1 eV for 29 (18%), by 1.12 eV at most, and only a higher one for 25. It found one for 1 of the 2 that had none.", "In 14 random cases with no spin in the narrower cells, VASP's r²SCAN+rVV10 gave the saddles' heights over their two ends within 0.008 eV of this program's on average (1.0% of their mean size), and 0.04 eV at worst."], "search": "The learned potential PET-MAD relaxed 112 starts, and then 64 changes to the lowest. Another learned potential relaxed the lowest again, with more starts. DFT relaxed 5 of the proposed structures.", "reaction": "Al(solid) + 2 CH4(g) → Al(CH3)2* + H2(g)", "its_energy_eV": {"covered": {"rev-vdW-DF2": 0.66, "r²SCAN+rVV10": 0.7, "optB88-vdW": 0.5, "RPBE": 1.2, "range": "0.70 eV, 92% of their mean size (0.20 eV without RPBE)", "signs": "agree"}, "clean": {"rev-vdW-DF2": 0.77, "r²SCAN+rVV10": 0.75, "optB88-vdW": 0.66, "RPBE": 1.39}}, "rise_from_the_clean_face_eV": {"rev-vdW-DF2": -0.11, "r²SCAN+rVV10": -0.05, "optB88-vdW": -0.16, "RPBE": -0.19, "range": "0.14 eV, 110% of their mean size (0.11 eV without RPBE)", "signs": "agree"}, "in_rev-vdW-DF2": {"bonded": "Al to 3 Al", "bonded_on_the_clean_face": "Al to 4 Al and 1 Cu; C to 1 Al", "bonds_to_the_slab_Å": {"Al1–Al(l)": [2.74, 2.85, 2.85]}, "own_bonds_Å": {"Al1–C2": 1.98, "C2–H3": 1.1, "C2–H4": 1.1, "C2–H5": 1.1, "Al1–C6": 1.98, "C6–H7": 1.1, "C6–H8": 1.1, "C6–H9": 1.1}, "bader_charge_e": 0.3, "bader_charges_e": {"Al1": 1.76, "C2": -0.71, "H3": -0.01, "H4": -0.0, "H5": -0.0, "C6": -0.71, "H7": -0.0, "H8": -0.01, "H9": -0.0}, "work_function_eV": {"the_layer_alone": 4.32, "with_it": 4.37}, "wavenumbers_cm-1": "49 71 83 90 96 106 116 118 197 532 582 606 628 655 703 1154 1160 1386 1388 1390 1397 2913 2919 2992 2993 2998 2999", "structure_Å": "Al1 0.00 0.00 4.56; C2 -1.23 -1.24 5.50; H3 -1.89 -1.78 4.81; H4 -1.86 -0.69 6.22; H5 -0.65 -1.99 6.06; C6 1.29 1.20 5.46; H7 2.03 0.60 6.03; H8 1.85 1.83 4.75; H9 0.78 1.86 6.17; Al(l) 1.61 -1.63 2.88; Al(l) -1.78 1.75 3.17; Al(l) -0.16 0.08 1.82"}, "run_times": ["a search for a fragment's layers with the learned potential PET-MAD (116 atoms): 3,541 s on 16 vCPUs (AMD EPYC).", "anneals by molecular dynamics, and relaxations with a learned potential, and not DFT (111 atoms): 121 s on one shared H100.", "relaxations with a learned potential, and not DFT, 2 runs (111 to 120 atoms): 2 to 34 s each on one shared H100.", "rev-vdW-DF2 relaxation of a slab in our DFT code, 13 runs (111 to 120 atoms): 81 to 1,136 s each on 16 vCPUs (AMD EPYC, Intel Xeon).", "rev-vdW-DF2 single point on a slab in our DFT code, with a search for lower electronic states, 4 runs (111 to 120 atoms): 62 to 1,154 s each on 16 vCPUs (AMD EPYC, Intel Xeon).", "a search for a fragment's poses with the learned potential PET-MAD (120 atoms): 778 s on 16 vCPUs (AMD EPYC).", "r²SCAN+rVV10 single point on a slab in our DFT code, with a search for lower electronic states, 2 runs (111 to 120 atoms): 134 to 374 s each on 16 vCPUs (AMD EPYC, Intel Xeon).", "optB88-vdW single point on a slab in our DFT code, with a search for lower electronic states, 2 runs (111 to 120 atoms): 56 to 204 s each on 16 vCPUs (AMD EPYC, Intel Xeon).", "RPBE single point on a slab in our DFT code, with a search for lower electronic states, 2 runs (111 to 120 atoms): 42 to 63 s each on 16 vCPUs (AMD EPYC, Intel Xeon).", "rev-vdW-DF2 force constants of an adsorbate by finite differences in our DFT code, 2 runs (120 atoms): 786 to 2,363 s each on 16 vCPUs (AMD EPYC, Intel Xeon)."]}